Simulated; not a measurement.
{"formula": "V(C4O4)F·2H2O", "space_group": "P2_1/c", "property": "relaxed structure and formation energy", "method": {"name": "r²SCAN+U+rVV10 (U = 1 eV on V)", "program": "dft", "known_error": "On molecular and organic crystals with hydrogen in our tests, none with a Hubbard U, it put 14 formation energies 0.1 eV per atom below their measured enthalpies, and made volumes 5% too small, on average. Its competing phases and elements may have used one too. Put on one zero, their energies agreed within 0.13 meV per atom in nine of ten, but about one magnetic run in fifty ended in another state."}, "notes": ["The hull is built from a list of measured and predicted phases of these elements, in the same method. Most of those were relaxed by a learned potential and then loosely by DFT, which in a few left the potential's cell as it was.", "The energies of the metals with a U, and of O₂, F₂ and Cl₂, each have a shift that is fitted to measured formation enthalpies.", "In our tests on fluorides of Cr and Co, the method favoured the metal's higher valence by about 0.2 eV per metal atom, which bears on the energy above the hull.", "The formation energy leaves out zero-point energy, which matters with so much hydrogen.", "A label such as H1 counts that element's sites, in the structure's order.", "Our list of phases has no other structure of this formula, so none was compared.", "Its gap is called direct or indirect in the zone of the magnetic cell, which is twice as large as the crystal's primitive cell and folds its bands.", "In our tests on oxides, the gap in r²SCAN with a U missed measured ones by 0.5 eV on average, and was about as often too wide as too narrow.", "r²SCAN+U+rVV10 can choose the wrong magnetic order, or give one to a crystal that really has none."], "caution": "Some of these results are doubtful; see the notes after them.", "structure": {"cell": {"a": 3.851, "b": 10.962, "c": 7.758, "beta": 103.7}, "sites": [["V", "2a", 0, 0, 0], ["H", "4e", 0.1341, 0.2326, 0.9864], ["H", "4e", 0.2139, 0.7016, 0.6849], ["C", "4e", 0.3269, 0.028, 0.3845], ["C", "4e", 0.4718, 0.0842, 0.5573], ["O", "4e", 0.0338, 0.6704, 0.5822], ["O", "4e", 0.1121, 0.067, 0.248], ["O", "4e", 0.434, 0.1862, 0.6223], ["F", "2b", 0.5, 0, 0]], "relaxed_in": "r²SCAN+U+rVV10 (U = 1 eV on V)", "before_relaxation": {"source": "a measured one from the Crystallography Open Database", "space_group": "P2_1/c", "cell": {"a": 3.779, "b": 11.207, "c": 7.964, "beta": 105.63}, "sites": [["V", "2a", 0, 0, 0], ["H", "4e", 0.1095, 0.2186, 0.9695], ["H", "4e", 0.2084, 0.7008, 0.6634], ["C", "4e", 0.335, 0.0272, 0.3827], ["C", "4e", 0.4634, 0.0816, 0.5537], ["O", "4e", 0.0449, 0.6665, 0.5817], ["O", "4e", 0.1277, 0.0658, 0.2414], ["O", "4e", 0.4181, 0.18, 0.6172], ["F", "2b", 0.5, 0, 0]]}}, "values": {"formation_energy_eV_per_atom": -1.17, "energy_above_hull_meV_per_atom": 180, "band_gap_eV": 1.59, "gap_is_direct": false, "least_direct_gap_eV": 1.65, "density_g_per_cm3": 2.28, "volume_Å3_per_atom": 9.94, "magnetic_order": "antiferromagnetic", "kind_of_order_is_decided_in_this_method": true, "net_moment_μB_per_formula_unit": 0.0, "dimensions_of_bonding": 2, "is_polar": false, "nearest_neighbours_Å": {"H–O": 0.99, "C–O": 1.25, "V–F": 1.93}, "neighbours": {"V": "2 F at 1.93 Å and 4 O (2 at 1.97 and 2 at 2.01 Å) [VF₂O₄ octahedron, angles 87 to 93°]", "H1": "1 O at 1.00 Å, facing 1 O at 1.63 Å (O–H···O 170°)", "H2": "1 O at 0.99 Å, facing 1 O at 1.77 Å (O–H···O 154°)", "C1 and C2": "1 O at 1.25 Å and 2 C at 1.46 to 1.47 Å", "O1": "2 H at 0.99 and 1.00 Å (116° apart) and 1 V at 1.97 Å", "O2": "1 C at 1.25 Å and 1 V at 2.01 Å (C–O–V 129°)", "O3": "1 C at 1.25 Å", "F": "2 V at 1.93 Å (180° apart)"}, "shortest_distances_of_other_pairs_Å": {"V–V": 3.85}, "lowest_mixture_of_other_formulas": [{"formula": "V(OH)3", "space_group": "R-3", "share_of_atoms": 0.292, "formation_energy_eV_per_atom": -1.631, "structure_is_by_analogy": true}, {"formula": "CO2", "space_group": "Pa-3", "share_of_atoms": 0.281, "formation_energy_eV_per_atom": -1.419, "structure_is_from": "the Materials Project"}, {"formula": "VF3·3H2O", "space_group": "R3m", "share_of_atoms": 0.271, "formation_energy_eV_per_atom": -1.752, "structure_is_from": "the Materials Project"}, {"formula": "C", "share_of_atoms": 0.156}], "energy_above_that_mixture_meV_per_atom": 180}, "measured": ["Measured at 295 K: a = 3.779 Å, b = 11.207 Å, c = 7.964 Å and β = 105.63° (Mohanu and Trombe, Acta Crystallographica C, 2005; COD 2014296). The relaxed volume is 2.0% smaller. In the measured cell, the relaxed fractional coordinates put every atom but H within 0.10 Å of its measured place, and every H within 0.22 Å. A measured place of H is often rough, above all where it was found with X-rays, which hardly see H and put it too near the atom that it is bonded to.", "Measured: volume 10.15 Å³/atom (295 K, diffraction)."], "notes_on_the_results": {"notes": ["DFT reaches this structure both by itself and after a learned potential has taken the relaxation's first steps. No distortion of lower symmetry was looked for, except any that an order of spins or orbitals brings, so the crystal may be unstable against one.", "Through its 4 O and 2 F, V shares corners with 2 V (V–F–V 180°). That count leaves out C.", "The strongest bonds, judged by their lengths, form layers, and the shortest contact between those is H–O at 1.63 Å. Between atoms other than H it is O–O at 2.62 Å.", "The formation energy is relative to V's fitted energy, H₂ molecules, graphite, O₂'s fitted energy and F₂'s fitted energy.", "The relaxed crystal is itself among the listed phases, one from the Materials Project, and the Materials Project or the COD lists a sample in its space group.", "Occupations of the d shells' natural orbitals, out of 1 for each spin, with U = 1 eV on V: V, majority 0.99, 0.97, 0.24, 0.20, 0.13 and minority 0.21, 0.18, 0.10, 0.07, 0.04.", "The electrons with a U may settle in several states, and this is the lowest that a search found in this cell."]}, "run_times": {"relaxation_and_ground_state": ["The learned potential PET-OMat, first guess at the structure, which DFT may not use (32 atoms): 21 s on 4 vCPUs (AMD EPYC).", "r²SCAN+U+rVV10 single point, 16 runs: from 6 s (32 atoms, 36 k-points, light settings) to 33 s (64 atoms, 20 k-points, spin-polarised, light settings) on 16 vCPUs (AMD EPYC), summing to 4.6 min.", "r²SCAN+U+rVV10 search for the lowest filling of the orbitals, 2 runs (32 atoms, spin-polarised, light settings): 2.8 min (6 k-points) and 2.9 min (8 k-points) on 4 vCPUs (AMD EPYC).", "r²SCAN+U+rVV10 search for the lowest filling of the orbitals (64 atoms, 4 k-points, spin-polarised, light settings): 30 s on 16 vCPUs (AMD EPYC).", "r²SCAN+U+rVV10 relaxation, 5 runs (spin-polarised): from 19 s (32 atoms, 36 k-points, 2 steps) to 82 s (64 atoms, 64 k-points, 5 steps) on 16 vCPUs (AMD EPYC), summing to 3.9 min.", "r²SCAN+U+rVV10 single point with band energies, 2 runs (64 atoms, 64 k-points, spin-polarised): 49 s (bands at 37 k-points) and 78 s (bands at 68 k-points) on 16 vCPUs (AMD EPYC).", "Together these used 3.4 vCPU-hours."]}}